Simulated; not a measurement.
{"formula": "FeSi", "space_group": "Pm-3m", "property": "plasma frequency and Fermi velocity", "method": {"name": "r²SCAN", "program": "The DFT code and BoltzTraP2 26.3.1", "known_error": "In our tests on 28 metals, its plasma frequencies missed the measured ones by 13% in the median and were mostly too high, most of all in the magnets Fe and FeSn, at 1.7 and 2.6 times the measured."}, "notes": ["The remaining notes are on the crystal's structure and ground state.", "r²SCAN puts the magnetic metals Cr, Fe and Co too low in energy beside many of their compounds, so one that has been made can seem unstable, most of all where that element is among its competing phases."], "caution": "Some of these results are doubtful; see the notes after them.", "structure": {"cell": {"a": 2.727}, "sites": [["Fe", "1a", 0, 0, 0], ["Si", "1b", 0.5, 0.5, 0.5]], "relaxed_in": "r²SCAN", "starting_structure": "a calculated one from the Materials Cloud three-dimensional crystals database, as copied in the data set Massive Atomic Diversity"}, "values": {"plasma_frequency_eV": null, "rms_fermi_velocity_1e5_m_per_s": null, "resistivity_times_mean_free_path_1e-16_ohm_m2": null}, "ground_state": {"method": "r²SCAN", "program": "dft", "energy_above_hull_meV_per_atom": 6, "magnetic_order": "none"}, "notes_on_the_results": {"notes": ["BoltzTraP2 interpolated the bands from 2109 irreducible k-points. The sums over the Fermi surface are at 300 K, without spin–orbit coupling. The plasma frequency is Drude's, unscreened. All electrons are taken to have one mean free path λ, which isn't calculated. Correlations that make electrons heavier are left out. The figures below failed a check, so they are only a guide, and aren't given as values.", "The plasma frequency is 2.12 eV in all directions. The root-mean-square velocity is 4.08 × 10⁵ m/s.", "The resistivity times λ is 61.0 × 10⁻¹⁶ Ω m² in all directions.", "These figures aren't quite converged: between the two densest k-meshes that were used, the plasma frequency differs by 5%.", "These figures fail our check of the slopes at some points, where the interpolated ones are about 11% too shallow.", "The remaining notes are on the crystal's structure and ground state.", "The crystal lies 6 meV per atom above another structure of this formula, one from the Materials Project in space group P2_13."]}, "run_times": {"this_property": ["r²SCAN single point with band energies, 7 runs (2 atoms, 2,000 k-points): from 2 s (bands at 330 k-points) to 10 s (bands at 2,109 k-points) on 4 vCPUs, summing to 30 s.", "BoltzTraP2, band interpolation and Boltzmann transport, 4 runs (2 atoms): from 10 s (4 bands, 140 irreducible k-points) to 65 s (4 bands, 2,109 irreducible k-points) on 4 vCPUs (Intel Xeon), summing to 1.8 min.", "Together these used 9.2 vCPU-minutes."]}}